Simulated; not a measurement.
{"formula": "Pd2CrSe4", "space_group": "P4_122", "property": "magnetic moments under pressure", "method": {"name": "r²SCAN, from cells of slightly less and more volume with the shape and atoms relaxed, at 0 K", "program": "dft", "known_error": "In our tests of r²SCAN on three strongly magnetic metals, the net moment's fall with pressure was within 12% of the measured one in two of them, but three times too small in YFe₂, and in 29 crystals whose d ln m/d ln V was 1 or more, another meta-GGA found no magnetic order in half, and typically differed by a factor of two in the rest."}, "notes": ["The remaining notes are on the crystal's structure and ground state.", "Without a U, r²SCAN can turn an insulating sulfide or selenide with moments into a metal, as r²SCAN did GaV₄S₈ in our tests, though most such metals had no gap in HSE06 either.", "r²SCAN can give a metal moments that are too large, or that the real one lacks, and can choose the wrong order."], "caution": "The crystal's structure or ground state is in some doubt; see the notes after the results.", "values": {"log_moment_slope_with_log_volume": 0.74, "hydrostatic_bulk_modulus_GPa": 88.9}, "structure": {"cell": {"a": 7.426, "c": 10.536}, "sites": [["Pd", "4a", 0, 0.2565, 0], ["Pd", "4c", 0.2421, 0.2421, 0.375], ["Cr", "4b", 0.5, 0.2561, 0], ["Se", "8d", 0.0247, 0.2514, 0.7608], ["Se", "8d", 0.2521, 0.4867, 0.9895]], "relaxed_in": "r²SCAN", "starting_structure": "a calculated one from the Alexandria database"}, "ground_state": {"method": "r²SCAN", "program": "dft", "energy_above_hull_meV_per_atom": 43, "magnetic_order": "antiferromagnetic", "kind_of_order_is_decided_in_this_method": false}, "notes_on_the_results": {"notes": ["With 2% less and more volume (steps of 0.02 in ln V), and the shape and atoms relaxed, in the same magnetic order, the pressure changes by +1.87 and −1.69 GPa, which is a bulk modulus of 88.9 GPa. Each 1% of volume changes a by 0.34% and c by 0.33%.", "The integral of the spin density's size, which is 0.53 μB per atom, changes by −1.47% when squeezed and by +1.48% when stretched, so d ln m/d ln V is 0.74.", "The remaining notes are on the crystal's structure and ground state.", "The magnetic order is undecided, since the lowest states are too close to rank with confidence."]}, "run_times": {"this_property": ["r²SCAN relaxation in a fixed cell, 7 runs (56 atoms, 5×5×5 k-mesh, spin-polarised): from 7.1 min (4 steps) to 15 min (3 steps) on 16 vCPUs (Intel Xeon), summing to 72 min."]}}